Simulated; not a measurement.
{"formula": "Pd2HfAl", "space_group": "Fm-3m", "property": "relaxed structure and ground state", "method": {"name": "r²SCAN", "program": "ABINIT 10.8.3", "in_general": "The crystal is relaxed with density functional theory in ABINIT, a plane-wave PAW code, using r²SCAN, a meta-GGA functional, with spin. DFT starts from a learned potential's guess (PET-MAD or PET-OMat) where that lies near the starting structure, and from the starting structure too where the guess goes far. A few collinear magnetic orders are tried wherever a moment survives, and the relaxation keeps the starting symmetry unless such an order lowers it. All this is at 0 K, for perfectly ordered crystals, without zero-point energy, spin–orbit coupling, a Hubbard U or long-range dispersion forces. ABINIT's PAW files are the JTH set, which was made with PBE."}, "structure": {"cell": {"a": 6.39}, "sites": [["Pd", "8c", 0.25, 0.25, 0.25], ["Hf", "4a", 0, 0, 0], ["Al", "4b", 0.5, 0.5, 0.5]], "relaxed_in": "r²SCAN", "starting_structure": "a calculated one from the Materials Project", "before_relaxation": {"space_group": "Fm-3m", "cell": {"a": 6.379}, "sites": [["Pd", "8c", 0.25, 0.25, 0.25], ["Hf", "4a", 0, 0, 0], ["Al", "4b", 0.5, 0.5, 0.5]]}}, "values": {"volume_Å3_per_atom": 16.3, "density_g_per_cm3": 10.65, "formation_energy_eV_per_atom": -0.837, "band_gap_eV": 0.0, "magnetic_order": "none"}, "notes_on_the_results": {"notes": ["Relaxed Pd₂HfAl: space group Fm-3m, 4 atoms in the primitive cell, 16.30 Å³ per atom, 10.65 g/cm³", "Neighbours: Pd has 4 Al at 2.77 Å, 4 Hf at 2.77 Å and 6 Pd at 3.19 Å. Hf has 8 Pd at 2.77 Å and 6 Al at 3.19 Å. Al has 8 Pd at 2.77 Å and 6 Hf at 3.19 Å.", "Formation energy: −0.837 eV per atom, from fcc Pd (space group Fm-3m, ferromagnetic in r²SCAN, unlike the real metal; the moments lower it by about 10 meV per atom), hcp Hf (space group P6_3/mmc) and fcc Al (space group Fm-3m).", "Magnetism: no moments. No lower state came from starting with parallel spins.", "Band gap (r²SCAN): none, so it is a metal. The density of states at the Fermi level, averaged over about 0.1 eV, is 0.54 per eV per atom."]}, "run_times": {"this_calculation": ["ABINIT, r²SCAN single point, 3 runs (4 atoms, light settings): from 39 s (7×7×7 k-mesh) to 88 s (7×7×7 k-mesh, spin-polarised) on 16 vCPUs (AMD EPYC), summing to 3.1 min.", "The learned potential PET-OMat, finite-difference Hessian to precondition DFT's relaxation, 2 runs (4 atoms): 7 s each on 4 vCPUs (Intel Xeon).", "ABINIT, r²SCAN relaxation, 2 runs (4 atoms, 2 steps): 86 s (7×7×7 k-mesh) and 3.5 min (12×12×12 k-mesh) on 16 vCPUs (AMD EPYC).", "ABINIT, r²SCAN single point with band energies (4 atoms, 9×9×9 k-mesh, bands at 72 k-points): 2.0 min on 16 vCPUs (AMD EPYC).", "Together these used 2.7 vCPU-hours."]}}